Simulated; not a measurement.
{"formula": "Ca2LaGaN", "space_group": "P4/mmm", "property": "relaxed structure and formation energy", "method": {"name": "r²SCAN", "program": "dft", "known_error": "On compounds other than oxides and halides in our tests, it missed measured formation enthalpies by 0.06 eV per atom and volumes by 1.6% on average. Its competing phases and elements may have used any of our builds. Put on one zero, their energies agreed within 0.13 meV per atom in nine of ten, but about one magnetic run in fifty ended in another state."}, "notes": ["A learned potential took the relaxation's first steps, and DFT finished it. No distortion of lower symmetry was looked for, except any that an order of spins or orbitals brings, so the crystal may be unstable against one.", "The hull is built from a list of measured and predicted phases of these elements, in the same method. Most of those were relaxed by a learned potential and then loosely by DFT, which in a few left the potential's cell as it was.", "The states at the Fermi level are averaged over about 0.1 eV.", "Our list of phases has no other structure of this formula, so none was compared."], "caution": "Some of these results are doubtful; see the notes after them.", "values": {"formation_energy_eV_per_atom": -0.842, "energy_above_hull_meV_per_atom": 14, "cohesive_energy_eV_per_atom": 3.99, "band_gap_eV": 0.0, "states_at_fermi_level_per_eV_per_atom": 0.72, "unenhanced_sommerfeld_coefficient_mJ_per_K2_per_mol_of_atoms": 1.7, "density_g_per_cm3": 4.22, "volume_Å3_per_atom": 23.84, "magnetic_order": "antiferromagnetic", "kind_of_order_is_decided_in_this_method": true, "net_moment_μB_per_formula_unit": 0.0, "dimensions_of_bonding": 3, "is_polar": false, "nearest_neighbours_Å": {"Ca–N": 2.43, "La–N": 2.52, "La–Ga": 3.44}, "neighbours": {"Ca": "2 N at 2.43 Å (180° apart), 4 Ca at 3.44 Å, 4 La at 3.50 Å and 4 Ga at 3.50 Å", "La": "2 N at 2.52 Å (180° apart), 4 Ga at 3.44 Å and 8 Ca at 3.50 Å", "Ga": "4 La at 3.44 Å and 8 Ca at 3.50 Å [cuboctahedron]", "N": "4 Ca at 2.43 Å and 2 La at 2.52 Å [NCa₄La₂ octahedron]"}, "lowest_mixture_of_other_formulas": [{"formula": "Ca28Ga11", "space_group": "Imm2", "share_of_atoms": 0.433, "formation_energy_eV_per_atom": -0.362, "structure_is_from": "the Materials Project"}, {"formula": "LaN", "space_group": "I4mm", "share_of_atoms": 0.4, "formation_energy_eV_per_atom": -1.531, "structure_is_from": "our own calculations"}, {"formula": "Ca8Ga7", "space_group": "P2_13", "share_of_atoms": 0.167, "formation_energy_eV_per_atom": -0.519, "structure_is_by_analogy": true}], "energy_above_that_mixture_meV_per_atom": 14}, "structure": {"cell": {"a": 4.859, "c": 5.048}, "sites": [["Ca", "2e", 0, 0.5, 0.5], ["La", "1a", 0, 0, 0], ["Ga", "1c", 0.5, 0.5, 0], ["N", "1b", 0, 0, 0.5]], "relaxed_in": "r²SCAN", "before_relaxation": {"source": "a calculated one from the Alexandria database", "space_group": "P4/mmm", "cell": {"a": 4.884, "c": 5.047}, "sites": [["Ca", "2e", 0, 0.5, 0.5], ["La", "1a", 0, 0, 0], ["Ga", "1c", 0.5, 0.5, 0], ["N", "1b", 0, 0, 0.5]]}}, "notes_on_the_results": {"notes": ["The formation energy is relative to fcc Ca, double hcp La, α-Ga and N₂ molecules.", "The LaN in the mixture lies 12 meV per atom below a measured form, which is in space group Fm-3m (COD 1537959).", "Only some starts reach its moments, and DFT often gives such a metal moments that the real one lacks, so this one's may not be real.", "In its magnetic order, a distortion strains the crystal by up to 0.2%, which is averaged out in the structure that is given."]}, "run_times": {"relaxation_and_ground_state": ["The learned potential PET-MAD, first guess at the structure, which DFT may not use (5 atoms): 10 s on 4 vCPUs (AMD EPYC).", "r²SCAN single point, 12 runs: from 4 s (5 atoms, 256 k-points, light settings) to 19 s (10 atoms, 128 k-points, spin-polarised, light settings) on 4 vCPUs (AMD EPYC), summing to 2.0 min.", "r²SCAN single point, 2 runs (spin-polarised): 10 s (20 atoms, 64 k-points, light settings) and 13 s (10 atoms, 384 k-points) on 16 vCPUs (AMD EPYC).", "r²SCAN relaxation, 2 runs (5 atoms): 11 s (320 k-points, 5 steps) and 15 s (686 k-points, 4 steps) on 4 vCPUs (AMD EPYC).", "r²SCAN relaxation, 4 runs (spin-polarised): from 15 s (10 atoms, 180 k-points, 4 steps) to 53 s (20 atoms, 192 k-points, 4 steps) on 16 vCPUs (AMD EPYC), summing to 1.9 min.", "r²SCAN single point with band energies (20 atoms, 192 k-points, bands at 108 k-points, spin-polarised): 45 s on 16 vCPUs (AMD EPYC).", "Together these used 59 vCPU-minutes."]}}